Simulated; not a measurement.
{"formula": "Tl3La2BiSe6", "space_group": "C2/m", "property": "effective masses", "method": {"name": "r²SCAN+rVV10 without spin–orbit coupling or phonons, as the bare bands' conductivity masses, averaged over each edge's carriers at 300 K", "program": "The DFT code and BoltzTraP2 26.3.1", "known_error": "Without spin–orbit coupling, masses in compounds of Tl, Pb, Bi, Po or At can be far off, and in our tests on two lead chalcogenides were about four times the measured ones or more."}, "notes": ["A carrier's mass is the harmonic mean over directions.", "The distance to the next band is the least at one k-point, among the states within 0.1 eV of the edge.", "Spin–orbit coupling on its heavy atoms can change the masses markedly.", "Coordinates of k are in the reciprocal axes of the conventional cell.", "The remaining notes are on the crystal's structure and ground state.", "Without spin–orbit coupling, the gap in r²SCAN+rVV10 of a compound of Pb, Bi or Po can be far wider than the real one, as it is in PbTe and Bi₂Te₃.", "With spin–orbit coupling a gap in r²SCAN+rVV10 is usually too narrow, so it needn't be nearer the real one than the gap without."], "structure": {"cell": {"a": 7.516, "b": 13.02, "c": 7.997, "beta": 108.29}, "sites": [["Tl", "2a", 0, 0, 0], ["Tl", "4g", 0, 0.3312, 0], ["La", "4h", 0, 0.1664, 0.5], ["Bi", "2d", 0, 0.5, 0.5], ["Se", "4i", 0.2442, 0, 0.7183], ["Se", "8j", 0.2361, 0.3356, 0.715]], "relaxed_in": "r²SCAN+rVV10", "starting_structure": "a calculated one from the Alexandria database"}, "values": {"electron_mass_mₑ": 0.26, "electron_masses_by_direction_mₑ": {"along [10−1]": 0.13, "at 5° from [101]": 0.42, "along b": 0.54}, "electron_density_of_states_mass_mₑ": 0.3, "effective_density_of_conduction_states_at_300_K_per_cm3": 4.1e+18, "conduction_bottom_at": "zone-boundary point k = (0, 1, 0)", "distance_to_the_next_conduction_band_eV": 0.72, "hole_mass_mₑ": 0.48, "hole_masses_by_direction_mₑ": {"at 4° from c": 0.37, "at 4° from the normal to the bc plane": 0.53, "along b": 0.59}, "hole_density_of_states_mass_mₑ": 0.48, "effective_density_of_valence_states_at_300_K_per_cm3": 8.3e+18, "valence_top_at": "zone-boundary point k = (0, 0, 0.5)", "distance_to_the_next_valence_band_eV": 0.87}, "ground_state": {"method": "r²SCAN+rVV10", "program": "dft", "energy_above_hull_meV_per_atom": 5, "magnetic_order": "none"}, "run_times": {"this_property": ["r²SCAN+rVV10 single point with band energies, 6 runs (12 atoms, 3×3×3 k-mesh): from 10 s (bands at 53 k-points) to 38 s (bands at 320 k-points) on 16 vCPUs (Intel Xeon), summing to 2.6 min.", "BoltzTraP2, band interpolation and Boltzmann transport (12 atoms, 2 bands, 759 irreducible k-points): 25 s on 4 vCPUs (Intel Xeon).", "Together these used 44 vCPU-minutes."]}}